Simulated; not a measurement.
{"formula": "CsHgCl3", "space_group": "P3_2", "property": "spin–orbit splittings at the band edges", "method": {"name": "r²SCAN with spin–orbit coupling", "program": "dft", "known_error": "In our tests on 11 semiconductors with no atom heavier than tellurium, r²SCAN's split-off energies were typically 5% under the measured ones (in Carrier and Wei, arXiv:cond-mat/0403409), while its gaps are usually too narrow, and its spin splittings have had only one test against measurement (Sakano et al., arXiv:1205.3005)."}, "notes": ["The bands, and so the gap, were made self-consistent with spin–orbit coupling, with no atom moved.", "Coordinates of k are in the reciprocal axes of the conventional cell.", "The remaining notes are on the crystal's structure and ground state.", "The gap of a halide in r²SCAN+rVV10 is typically 25 to 35% too narrow, by our tests."], "values": {"r²SCAN_gap_without_the_coupling_eV": 1.51, "r²SCAN_gap_with_the_coupling_eV": 1.48, "valence_top_at": "near k = (0, 0.02, 0.44)", "conduction_bottom_at": "Γ", "valence_spin_splitting_meV": 1, "conduction_spin_splitting_meV": 0, "conduction_spin_splitting_coefficient_α_eV_Å": "under 0.05"}, "structure": {"cell": {"a": 13.122, "c": 9.302}, "sites": [["Cs", "3a", 0.1014, 0.2234, 0], ["Cs", "3a", 0.1073, 0.5573, 0.6495], ["Cs", "3a", 0.4371, 0.2155, 0.6407], ["Hg", "3a", 0.1098, 0.5563, 0.1511], ["Hg", "3a", 0.1119, 0.8885, 0.8198], ["Hg", "3a", 0.4463, 0.222, 0.1513], ["Cl", "3a", 0.1019, 0.0446, 0.6923], ["Cl", "3a", 0.1073, 0.3872, 0.318], ["Cl", "3a", 0.1229, 0.7586, 0.9961], ["Cl", "3a", 0.2657, 0.5729, 0.9962], ["Cl", "3a", 0.2842, 0.223, 0.3315], ["Cl", "3a", 0.2976, 0.0809, 0.9913], ["Cl", "3a", 0.4187, 0.3967, 0.9769], ["Cl", "3a", 0.469, 0.0613, 0.3054], ["Cl", "3a", 0.6127, 0.3863, 0.266]], "relaxed_in": "r²SCAN+rVV10", "starting_structure": "a calculated one from the Materials Project"}, "ground_state": {"method": "r²SCAN+rVV10", "program": "dft", "energy_above_hull_meV_per_atom": 0, "magnetic_order": "none"}, "notes_on_the_results": {"notes": ["Without the coupling, neither edge is a threefold level that lies clear of the other bands, so no split-off energy is given.", "Spins at the valence edge: the band's two branches lie within 1 meV of each other. The edge lies 0.044 Å⁻¹ from A, where time reversal makes them meet, and 9.4 meV higher than the band there. That is more than the splitting, so the edge has been moved by something else, and no linear coefficient describes it.", "Spins at the conduction edge: the band's two branches lie within 1 meV of each other. Near Γ they have no splitting that is linear in k, or one with a coefficient under 0.05 eV Å. The fit gives about 0.014, which is too small to be resolved here."]}, "run_times": {"this_property": ["r²SCAN single point (45 atoms, 9 k-points): 32 s on 4 vCPUs (AMD EPYC).", "r²SCAN single point (45 atoms, 36 k-points): 29 s on 16 vCPUs (AMD EPYC).", "r²SCAN single point with band energies, 3 runs (45 atoms, 9 k-points): from 28 s to 33 s (both of those: bands at 14 k-points) on 16 vCPUs (AMD EPYC), summing to 94 s.", "r²SCAN+SOC single point with band energies (45 atoms, 9 k-points, with a search for the band edges over many further k-points): 5.9 min on 16 vCPUs (AMD EPYC).", "Together these used 2.1 vCPU-hours."]}}